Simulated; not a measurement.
{"material": "TaPd₂ on 3C-SiC(110)", "family": "contacts to silicon carbide", "design": {"semiconductor": "3C-SiC", "face": "(110)", "contact": "TaPd2"}, "name": "TaPd₂ on 3C-SiC(110)", "semiconductor": "3C-SiC", "semiconductor_face": "(110)", "contact": "TaPd2", "contact_structure": "relaxed from COD 1523675", "contact_space_group": "Immm", "spin": "none, so any magnetic order is left out", "terminating_element": null, "segregated_element": null, "method": "Periodic cells of alternating semiconductor and contact, each with two interfaces and its own orientation of the contact, which takes the strain. The learned potential PET-MAD chose each cell's endings and arrangement. Our DFT code then relaxed all but the semiconductor's middle in r²SCAN (PAW, 480 eV). A barrier joins r²SCAN's Fermi level to the bulk's HSE06 band edges through the electrostatic potential in that middle, with spin–orbit coupling in the valence edge. It and the interface energy are means of the cell's two interfaces. The interface energy is against the bulk semiconductor and the strained contact, whose strain energy is the learned potential's, at the chemical potentials given, which are in the middle of any range that is left free, and against the pure element for any added atoms. That with no reservoir has each cell at the potentials that favour it least, of those that the two crystals allow. A relaxation has settled once its forces are under 0.12 eV/Å and the next step promises under 0.03 eV, or once they are under 0.35 eV/Å and two steps have gained under 0.03 eV.", "check_against_measurements": {"summary": "This method failed its comparison with measurements on such contacts. Against 8 published barriers of cleanly laid or reacted contacts on bare 6H-SiC, it was 0.39 eV off (root mean square), and 0.18 eV too high on average. Seven more, on oxygen-covered 3C-SiC, were 0.71 eV too low. Over all 15, the difference between two contacts was 0.51 eV off, which is worse than the 0.41 eV of predicting none, and had the right sign in only 12 of 23 pairs that differ by 0.2 eV or more. Most compounds, and interface energies, are unchecked. The calculated gaps are 0.11 to 0.14 eV under the measured ones in Hara's thesis (Kyoto University). So these values are this method's, and aren't known to be a real contact's.", "properties": {}}, "notes": ["with one cell, the barrier is that of the arrangement found, and another search could give a different one", "every interface is clean and at 0 K; the search lets the outer 3 to 4 Å of each crystal mix, which for a reactive metal can take up most or all of the contact, as that may be only 11 Å thick", "the search is short and can miss the lowest arrangement, and the barriers have no image lowering or band bending", "the k-mesh is shifted to leave out the zone's centre, so states at a band's very edge aren't sampled; a negative barrier means that the Fermi level lies in the band, and its size is rough", "VASP supplied the band edges' small steps from the k-mesh to the true extrema, and the spin–orbit shift"], "electron_barrier_eV": 0.5, "hole_barrier_eV": 1.72, "hse06_band_gap_eV": 2.22, "interface_energy_J_per_m2": 1.63, "interface_energy_with_no_reservoir_J_per_m2": 1.95, "values_are": "means over the cells", "cells_without_a_result": 0, "barrier_standard_error_eV": 0.27, "barrier_standard_error_is": "from the 0.27 eV by which such a contact's cells usually scatter", "chemical_potentials_against_the_elements_eV": {"Si": -0.36, "C": -0.36, "Ta": -0.7, "Pd": -0.35}, "cells": [{"contact_face": "(010)", "contact_strains_percent": [6.9, 3.1], "area_angstrom2": 53.6, "formula": "C58Pd34Si62Ta16", "electron_barrier_eV": 0.5, "hole_barrier_eV": 1.72, "interface_energy_J_per_m2": 1.63, "rough_electron_barriers_at_the_semiconductors_upper_and_lower_faces_from_the_field_in_its_middle_eV": [0.28, 0.73], "k_mesh": [4, 4, 1], "largest_force_eV_per_angstrom": 0.115, "relaxation_settled": true, "thickest_mixed_layer_angstrom": 0.0, "contact_atoms": 50, "contact_atoms_over_3.6_angstrom_from_the_semiconductors": 28, "structure_from_the_learned_potential": {"lattice_angstrom": [[6.157, 0.0, 0.0], [0.0, 8.707, 0.0], [3.069, -0.344, 38.394]], "species": ["Pd", "Pd", "Ta", "Ta", "Pd", "Pd", "Pd", "Pd", "Pd", "Pd", "Ta", "Ta", "Si", "Si", "C", "C", "Si", "Si", "C", "C", "Si", "Si", "C", "C", "C", "C", "Si", "Si", "Si", "Si", "C", "C", "Si", "Si", "C", "C", "C", "C", "Si", "Si", "Si", "C", "Si", "C", "Si", "C", "Si", "C", "Si", "C", "Si", "C", "Si", "C", "Si", "C", "Si", "C", "Si", "C", "Si", "C", "Si", "C", "Si", "C", "Si", "C", "Si", "C", "Si", "C", "Si", "C", "Si", "C", "Si", "C", "Si", "C", "Si", "C", "Si", "C", "Si", "C", "Si", "C", "Si", "C", "Si", "C", "Si", "C", "Si", "C", "Si", "C", "Si", "C", "Si", "C", "Si", "C", "Si", "Si", "Si", "Si", "C", "C", "C", "C", "Si", "Si", "C", "C", "C", "C", "Si", "Si", "Si", "Si", "C", "C", "C", "C", "Si", "Si", "Pd", "Si", "Pd", "Si", "Si", "Si", "Ta", "Ta", "Pd", "Pd", "Pd", "Pd", "Pd", "Pd", "Pd", "Pd", "Ta", "Ta", "Ta", "Ta", "Pd", "Pd", "Pd", "Pd", "Ta", "Ta", "Pd", "Pd", "Pd", "Pd", "Ta", "Ta", "Pd", "Pd", "Pd", "Pd", "Ta", "Ta", "Pd", "Pd", "Pd", "Pd"], "cartesian_positions_angstrom": [[1.545, 7.676, -14.574], [4.623, 7.676, -14.574], [4.622, 2.215, -14.527], [1.543, 2.215, -14.527], [1.546, 4.919, -14.358], [4.625, 4.919, -14.358], [0.004, 0.628, -12.938], [3.083, 0.628, -12.938], [3.084, 3.512, -12.348], [0.005, 3.512, -12.348], [1.539, 6.368, -11.979], [4.618, 6.368, -11.979], [1.544, 1.913, -11.586], [4.622, 1.913, -11.586], [-0.001, 7.584, -11.507], [3.078, 7.584, -11.508], [3.078, 4.409, -10.047], [-0.001, 4.409, -10.047], [4.617, 5.469, -10.002], [1.538, 5.47, -10.002], [0.001, 8.646, -9.988], [3.08, 8.646, -9.988], [4.619, 1.033, -9.948], [1.54, 1.033, -9.948], [3.078, 3.263, -8.514], [0.0, 3.264, -8.513], [4.618, 2.182, -8.472], [1.539, 2.181, -8.472], [4.618, 6.524, -8.468], [1.54, 6.524, -8.468], [0.0, 7.604, -8.442], [3.079, 7.604, -8.441], [3.079, 4.352, -6.944], [0.0, 4.353, -6.943], [4.618, 1.098, -6.928], [4.618, 5.434, -6.931], [1.539, 5.435, -6.931], [1.539, 1.098, -6.927], [0.0, 0.004, -6.918], [3.079, 0.004, -6.918], [4.618, 6.527, -5.389], [3.079, 3.267, -5.398], [4.618, 2.18, -5.387], [3.079, 7.617, -5.386], [1.539, 6.527, -5.389], [6.157, 3.267, -5.397], [1.54, 2.18, -5.387], [6.157, 7.618, -5.387], [0.0, 0.0, -3.848], [4.618, 5.442, -3.848], [0.0, 4.354, -3.848], [4.618, 1.088, -3.848], [3.079, 0.0, -3.848], [1.539, 5.442, -3.848], [3.079, 4.354, -3.848], [1.539, 1.088, -3.848], [1.539, 2.177, -2.309], [0.0, 7.619, -2.309], [1.539, 6.531, -2.309], [0.0, 3.265, -2.309], [4.618, 2.177, -2.309], [3.079, 7.619, -2.309], [4.618, 6.531, -2.309], [3.079, 3.265, -2.309], [3.079, 4.354, -0.77], [1.539, 1.088, -0.77], [3.079, 0.0, -0.77], [1.539, 5.442, -0.77], [6.157, 4.354, -0.77], [4.618, 1.088, -0.77], [6.157, 0.0, -0.77], [4.618, 5.442, -0.77], [4.618, 6.531, 0.77], [3.079, 3.265, 0.77], [4.618, 2.177, 0.77], [3.079, 7.619, 0.77], [1.539, 6.531, 0.77], [0.0, 3.265, 0.77], [1.539, 2.177, 0.77], [0.0, 7.619, 0.77], [0.0, 0.0, 2.309], [4.618, 5.442, 2.309], [0.0, 4.354, 2.309], [4.618, 1.088, 2.309], [3.079, 0.0, 2.309], [1.539, 5.442, 2.309], [3.079, 4.354, 2.309], [1.539, 1.088, 2.309], [1.539, 2.177, 3.848], [0.0, 7.619, 3.848], [1.539, 6.531, 3.848], [0.0, 3.265, 3.848], [4.618, 2.177, 3.848], [3.079, 7.619, 3.848], [4.618, 6.531, 3.848], [3.079, 3.265, 3.848], [3.079, 4.348, 5.388], [1.539, 1.09, 5.398], [3.079, 0.003, 5.387], [1.539, 5.437, 5.386], [0.0, 4.348, 5.388], [4.618, 1.09, 5.398], [0.0, 0.003, 5.387], [4.618, 5.437, 5.386], [4.618, 6.527, 6.912], [1.539, 6.527, 6.912], [1.539, 2.179, 6.942], [4.618, 2.179, 6.942], [-0.0, 7.611, 6.929], [3.078, 7.611, 6.929], [0.0, 3.267, 6.937], [3.078, 3.266, 6.937], [-0.0, 0.007, 8.45], [3.078, 0.007, 8.45], [4.618, 5.441, 8.459], [1.54, 5.44, 8.459], [4.617, 1.057, 8.485], [1.539, 1.057, 8.485], [0.001, 4.345, 8.485], [3.08, 4.345, 8.485], [1.539, 6.555, 9.941], [4.618, 6.556, 9.941], [0.002, 3.194, 9.943], [3.08, 3.194, 9.942], [-0.001, 7.68, 10.027], [3.077, 7.68, 10.027], [1.541, 2.128, 10.066], [4.619, 2.128, 10.066], [3.079, 5.988, 11.669], [3.078, 8.686, 11.661], [0.0, 5.988, 11.669], [-0.001, 8.686, 11.662], [3.079, 3.546, 11.785], [0.0, 3.546, 11.785], [1.538, 1.679, 12.974], [4.617, 1.679, 12.974], [4.619, 7.549, 13.338], [1.541, 7.549, 13.338], [1.538, 4.594, 13.415], [4.617, 4.594, 13.415], [0.001, 3.05, 15.049], [0.002, 0.315, 15.031], [3.08, 3.05, 15.049], [3.08, 0.315, 15.031], [6.154, 6.097, 15.104], [3.076, 6.097, 15.104], [4.615, 1.688, 16.786], [1.536, 1.688, 16.786], [4.618, 7.497, 16.812], [1.539, 7.497, 16.812], [4.618, 4.655, 16.791], [1.54, 4.655, 16.791], [3.075, 6.088, 18.608], [6.154, 6.088, 18.608], [3.078, 3.102, 18.564], [-0.0, 3.102, 18.564], [3.078, 0.273, 18.62], [-0.001, 0.273, 18.62], [1.535, 1.698, 20.356], [4.614, 1.698, 20.356], [1.538, 7.472, 20.447], [4.617, 7.472, 20.447], [1.538, 4.654, 20.323], [4.617, 4.654, 20.323], [6.153, 5.969, 22.17], [3.074, 5.969, 22.17], [-0.002, 3.171, 22.106], [3.077, 3.171, 22.106], [-0.002, 0.352, 22.221], [3.076, 0.352, 22.221]]}, "structure_relaxed_in_r2scan": {"lattice_angstrom": [[6.157, 0.0, 0.0], [0.0, 8.707, 0.0], [3.074, -0.364, 38.399]], "species": ["Pd", "Pd", "Ta", "Ta", "Pd", "Pd", "Pd", "Pd", "Pd", "Pd", "Ta", "Ta", "Si", "Si", "C", "C", "Si", "Si", "C", "C", "Si", "Si", "C", "C", "C", "C", "Si", "Si", "Si", "Si", "C", "C", "Si", "Si", "C", "C", "C", "C", "Si", "Si", "Si", "C", "Si", "C", "Si", "C", "Si", "C", "Si", "C", "Si", "C", "Si", "C", "Si", "C", "Si", "C", "Si", "C", "Si", "C", "Si", "C", "Si", "C", "Si", "C", "Si", "C", "Si", "C", "Si", "C", "Si", "C", "Si", "C", "Si", "C", "Si", "C", "Si", "C", "Si", "C", "Si", "C", "Si", "C", "Si", "C", "Si", "C", "Si", "C", "Si", "C", "Si", "C", "Si", "C", "Si", "C", "Si", "Si", "Si", "Si", "C", "C", "C", "C", "Si", "Si", "C", "C", "C", "C", "Si", "Si", "Si", "Si", "C", "C", "C", "C", "Si", "Si", "Pd", "Si", "Pd", "Si", "Si", "Si", "Ta", "Ta", "Pd", "Pd", "Pd", "Pd", "Pd", "Pd", "Pd", "Pd", "Ta", "Ta", "Ta", "Ta", "Pd", "Pd", "Pd", "Pd", "Ta", "Ta", "Pd", "Pd", "Pd", "Pd", "Ta", "Ta", "Pd", "Pd", "Pd", "Pd", "Ta", "Ta", "Pd", "Pd", "Pd", "Pd"], "cartesian_positions_angstrom": [[1.543, 7.753, -14.619], [4.622, 7.753, -14.619], [4.621, 2.155, -14.495], [1.542, 2.155, -14.495], [1.542, 4.968, -14.362], [4.621, 4.968, -14.362], [0.003, 0.597, -12.928], [3.081, 0.597, -12.928], [3.08, 3.573, -12.374], [0.002, 3.573, -12.374], [1.54, 6.332, -11.937], [4.618, 6.332, -11.937], [1.541, 1.979, -11.578], [4.62, 1.979, -11.578], [0.0, 7.563, -11.514], [3.079, 7.563, -11.514], [3.079, 4.395, -10.047], [0.001, 4.395, -10.047], [4.619, 5.452, -9.969], [1.54, 5.452, -9.969], [0.001, 8.657, -9.993], [3.079, 8.657, -9.993], [4.619, 1.043, -9.972], [1.54, 1.043, -9.972], [3.079, 3.251, -8.502], [0.001, 3.251, -8.502], [4.618, 2.174, -8.471], [1.54, 2.174, -8.471], [4.618, 6.532, -8.461], [1.54, 6.532, -8.461], [0.001, 7.612, -8.445], [3.079, 7.613, -8.444], [3.079, 4.348, -6.948], [0.0, 4.348, -6.948], [4.618, 1.093, -6.923], [4.618, 5.434, -6.928], [1.54, 5.434, -6.928], [1.539, 1.093, -6.923], [0.0, 0.004, -6.923], [3.079, 0.005, -6.923], [4.618, 6.526, -5.392], [3.079, 3.267, -5.393], [4.618, 2.18, -5.389], [3.079, 7.618, -5.385], [1.539, 6.526, -5.392], [6.157, 3.266, -5.392], [1.54, 2.18, -5.389], [6.157, 7.618, -5.385], [0.0, 0.0, -3.848], [4.618, 5.442, -3.848], [0.0, 4.354, -3.848], [4.618, 1.088, -3.848], [3.079, 0.0, -3.848], [1.539, 5.442, -3.848], [3.079, 4.354, -3.848], [1.539, 1.088, -3.848], [1.539, 2.177, -2.309], [0.0, 7.619, -2.309], [1.539, 6.531, -2.309], [0.0, 3.265, -2.309], [4.618, 2.177, -2.309], [3.079, 7.619, -2.309], [4.618, 6.531, -2.309], [3.079, 3.265, -2.309], [3.079, 4.354, -0.77], [1.539, 1.088, -0.77], [3.079, 0.0, -0.77], [1.539, 5.442, -0.77], [6.157, 4.354, -0.77], [4.618, 1.088, -0.77], [6.157, 0.0, -0.77], [4.618, 5.442, -0.77], [4.618, 6.531, 0.77], [3.079, 3.265, 0.77], [4.618, 2.177, 0.77], [3.079, 7.619, 0.77], [1.539, 6.531, 0.77], [0.0, 3.265, 0.77], [1.539, 2.177, 0.77], [0.0, 7.619, 0.77], [0.0, 0.0, 2.309], [4.618, 5.442, 2.309], [0.0, 4.354, 2.309], [4.618, 1.088, 2.309], [3.079, 0.0, 2.309], [1.539, 5.442, 2.309], [3.079, 4.354, 2.309], [1.539, 1.088, 2.309], [1.539, 2.177, 3.848], [0.0, 7.619, 3.848], [1.539, 6.531, 3.848], [0.0, 3.265, 3.848], [4.618, 2.177, 3.848], [3.079, 7.619, 3.848], [4.618, 6.531, 3.848], [3.079, 3.265, 3.848], [3.078, 4.345, 5.388], [1.539, 1.089, 5.398], [3.079, 0.0, 5.386], [1.539, 5.435, 5.386], [-0.0, 4.345, 5.388], [4.618, 1.089, 5.398], [0.0, 0.0, 5.386], [4.618, 5.435, 5.386], [4.618, 6.525, 6.914], [1.539, 6.525, 6.914], [1.539, 2.174, 6.948], [4.618, 2.174, 6.948], [0.0, 7.607, 6.924], [3.079, 7.607, 6.924], [-0.0, 3.264, 6.933], [3.078, 3.264, 6.933], [-0.0, 0.002, 8.443], [3.078, 0.003, 8.443], [4.618, 5.443, 8.464], [1.539, 5.443, 8.464], [4.618, 1.051, 8.483], [1.539, 1.051, 8.483], [-0.0, 4.343, 8.48], [3.078, 4.343, 8.48], [1.539, 6.559, 9.947], [4.617, 6.559, 9.947], [-0.0, 3.187, 9.92], [3.078, 3.187, 9.92], [-0.0, 7.684, 10.035], [3.078, 7.684, 10.034], [1.539, 2.12, 10.077], [4.618, 2.12, 10.077], [3.078, 5.99, 11.702], [3.078, 8.667, 11.683], [-0.0, 5.99, 11.702], [-0.0, 8.667, 11.683], [3.078, 3.578, 11.746], [-0.0, 3.578, 11.746], [1.539, 1.714, 12.939], [4.618, 1.714, 12.939], [4.618, 7.629, 13.357], [1.539, 7.629, 13.357], [1.539, 4.588, 13.427], [4.617, 4.588, 13.427], [-0.0, 3.075, 15.083], [-0.0, 0.344, 15.079], [3.078, 3.075, 15.083], [3.078, 0.344, 15.079], [6.156, 6.096, 15.069], [3.078, 6.096, 15.069], [4.616, 1.713, 16.792], [1.538, 1.713, 16.792], [4.617, 7.5, 16.823], [1.539, 7.5, 16.823], [4.617, 4.682, 16.822], [1.539, 4.682, 16.822], [3.077, 6.095, 18.609], [6.155, 6.095, 18.609], [3.078, 3.116, 18.577], [-0.001, 3.116, 18.577], [3.078, 0.297, 18.615], [-0.001, 0.297, 18.615], [1.537, 1.726, 20.364], [4.616, 1.726, 20.364], [1.538, 7.465, 20.408], [4.616, 7.465, 20.408], [1.538, 4.65, 20.332], [4.616, 4.65, 20.332], [6.155, 5.997, 22.194], [3.077, 5.997, 22.194], [-0.002, 3.191, 22.136], [3.077, 3.191, 22.136], [-0.002, 0.373, 22.154], [3.077, 0.373, 22.154]]}}], "notes_on_the_results": {"notes": ["the search could add or remove atoms at the chemical potentials given, as if from a reservoir, and the interface energy includes what that gained; had the two crystals been their only source, with pure elements left over, the same cells would give 1.95 J/m², or less if those elements reacted in turn"]}, "run_times": ["structure search with the learned potential PET-MAD, 3 runs (140 to 172 atoms): 823 to 1,246 s each on 16 vCPUs (AMD EPYC, Intel Xeon).", "r²SCAN relaxation in our DFT code (170 atoms): 125 s on 16 vCPUs (Intel Xeon).", "r²SCAN single point in our DFT code (170 atoms): 863 s on 16 vCPUs (Intel Xeon)."]}